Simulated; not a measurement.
{"formula": "CdHfGeO5", "space_group": "C2/c", "property": "refractive index and optical absorption", "method": {"name": "r²SCAN by independent particles, moved to HSE06's gap, without excitons, local fields, phonons or spin–orbit coupling", "program": "dft", "known_error": "In our tests on 54 crystals with direct gaps over 1.2 eV, it missed the refractive index measured below the gap by 3% on average, while Abbe numbers were about a quarter too high, and absorption near the edge was often only half the measured."}, "notes": ["The remaining notes are on the crystal's structure and ground state.", "The gap in r²SCAN is typically 20 to 30% too narrow, by our tests."], "caution": "The crystal's structure or ground state is in some doubt; see the notes after the results.", "structure": {"cell": {"a": 6.844, "b": 8.957, "c": 7.52, "beta": 113.85}, "sites": [["Cd", "4e", 0, 0.3303, 0.25], ["Hf", "4a", 0, 0, 0], ["Ge", "4e", 0, 0.6763, 0.25], ["O", "4e", 0, 0.0878, 0.25], ["O", "8f", 0.1122, 0.2099, 0.6267], ["O", "8f", 0.1775, 0.4487, 0.9161]], "relaxed_in": "r²SCAN", "starting_structure": "a calculated one from the Alexandria database"}, "values": {"refractive_index_at_long_wavelengths": 1.9, "electronic_permittivity": 3.62, "refractive_index_at_589_nm": 1.94, "refractive_index_at_589_nm_by_polarisation": {"at 5° from a": 1.91, "nearly perpendicular to the ab plane": 1.94, "along b": 1.96}, "birefringence_at_long_wavelengths": 0.041, "birefringence_at_589_nm": 0.043, "abbe_number": 38, "onset_of_direct_absorption_at_1_per_μm_eV": 4.33, "onset_above_band_gap_eV": 0.13, "onset_of_direct_absorption_at_10_per_μm_eV": 5.56, "direct_absorption_at_589_nm_per_μm": 0, "efficiency_of_an_ideal_solar_cell_0.5_μm_thick_by_direct_absorption_percent": 0.0}, "ground_state": {"method": "r²SCAN", "program": "dft", "energy_above_hull_meV_per_atom": 42, "magnetic_order": "none"}, "notes_on_the_results": {"notes": ["Every transition is moved up by 1.08 eV, which makes the least direct gap 4.23 eV, as in HSE06. The band gap in HSE06 is 4.20 eV, and without phonons nothing is absorbed between the two.", "The transition across r²SCAN's least direct gap, at Γ, is weak: its Kane energy 2|p|²/m is 0.97 eV, as a mean over polarisations. The first transition at that point whose mean Kane energy is 1 eV or more lies 0.09 eV higher.", "Some polarisation reaches 1 per μm at 4.26 eV, and at 4.59 eV all of them do, a spread of 0.34 eV. The first polarisation lies at 40° from a and the last along b, 90° apart.", "Up to 11 eV, the mean ε₂, smoothed by 0.1 eV, has a peak of 4.8 at 7.7 eV.", "The onsets share the error of HSE06's gap. In our tests on crystals other than halides to which it gave 4 to 6 eV, HSE06 missed 14 measured band gaps by 0.4 eV on average, nearly always too narrow, and 28 edges of absorption by as much, either way.", "The remaining notes are on the crystal's structure and ground state.", "The crystal's relaxation moved far from the starting structure."]}, "run_times": {"this_property": ["HSE06 single point with band energies (16 atoms, 30 k-points, bands at 5 k-points): 27 s on 16 vCPUs (Intel Xeon).", "r²SCAN single point with independent-particle optics (16 atoms, 100 k-points, 147 bands, k·p interpolation between the k-points): 2.1 min on 4 vCPUs (Intel Xeon).", "r²SCAN single point with independent-particle optics (16 atoms, 100 k-points, 1 k-point for the optics, 36 empty bands): 40 s on 4 vCPUs (Intel Xeon).", "Together these used 18 vCPU-minutes."]}}